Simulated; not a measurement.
{"formula": "LiSrAlF6", "space_group": "P-31c", "property": "the elastic constants, and the bulk, shear and Young's moduli", "method": {"name": "small strains, starting from the crystal as relaxed in r²SCAN+rVV10", "program": "our DFT code", "run_in": "r²SCAN+rVV10", "as_run": ["Our DFT code strained the relaxed crystal, in r²SCAN+rVV10."], "in_general": "The cell is strained slightly along each independent direction, its atoms are relaxed, and the elastic constants are read from the stresses, in the ground state's own method and magnetic order. The moduli are Hill's means for a dense polycrystal at 0 K. They say how a perfect crystal gives at first, and nothing of when it yields or breaks. Our DFT code, VASP or ABINIT gives the forces and stresses, and our own scripts fit the constants to them. Outside our DFT code they also relax the atoms, and they correct VASP's stress for its cutoff."}, "notes": ["Our DFT code strained the relaxed crystal, in r²SCAN+rVV10."], "caution": "Some of these results are doubtful; see the notes after them.", "structure": {"cell": {"a": 5.036, "c": 10.247}, "sites": [["Li", "2c", "1/3", "2/3", 0.25], ["Sr", "2b", 0, 0, 0], ["Al", "2d", "2/3", "1/3", 0.25], ["F", "12i", 0.0276, 0.3861, 0.6487]], "relaxed_in": "r²SCAN+rVV10", "starting_structure": "a calculated one from the Materials Project"}, "values": {"bulk_modulus_in_GPa": 68, "shear_modulus_in_GPa": 32, "Young's_modulus_in_GPa": 84}, "notes_on_the_results": {"notes": ["Elastic constants in GPa (atoms relaxed under strains of about 1%, x along a and y in the plane of a and b): C₁₁ = 109, C₁₂ = 43.1, C₁₃ = 51.3, C₃₃ = 107, C₄₄ = 47.9, C₁₅ = 22.2.", "A polycrystal, by Hill's mean: bulk modulus 68.5 GPa, shear modulus 32.4 GPa, Young's modulus 83.9 GPa, Poisson's ratio 0.30. The crystal is so anisotropic that the mean is only a rough guide, since Reuss's and Voigt's bounds put the shear modulus between 27.0 and 37.8 GPa."]}, "run_times": {"this_calculation": ["Our DFT code, r²SCAN+rVV10 relaxation in a fixed cell for the elastic constants, 5 runs (18 atoms, 108 k-points): from 14 s to 32 s (both of those: 4 steps) on 16 vCPUs, summing to 94 s."]}}